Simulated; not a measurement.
{"formula": "Sc5NiPd4", "space_group": "P4/mmm", "property": "electric field gradients and quadrupole couplings", "method": {"name": "r²SCAN", "program": "dft", "known_error": "In our tests on 74 crystals, 83 quadrupole couplings of various elements lay typically 10% from the measured ones, and within 25% four times in five, though small ones can be far off."}, "caution": "Some of these results are doubtful; see the notes after them.", "structure": {"cell": {"a": 3.259, "c": 16.408}, "sites": [["Sc", "1a", 0, 0, 0], ["Sc", "2g", 0, 0, 0.2033], ["Sc", "2g", 0, 0, 0.407], ["Ni", "1d", 0.5, 0.5, 0.5], ["Pd", "2h", 0.5, 0.5, 0.102], ["Pd", "2h", 0.5, 0.5, 0.3045]], "relaxed_in": "r²SCAN", "starting_structure": "a calculated one from the Alexandria database"}, "values": {"sites": null}, "ground_state": {"method": "r²SCAN", "program": "dft", "energy_above_hull_meV_per_atom": 4, "magnetic_order": "none"}, "notes_on_the_results": {"notes": ["The gradients are for atoms at rest. Vzz is the tensor's principal value of largest size, in 10²¹ V/m², and η its asymmetry. C_Q is the size of eQVzz/h, for ⁴⁵Sc, which has spin 7/2 and Q = −220 mb (Stone, IAEA, INDC(NDS)-0833, 2021). A site's number counts its element's sites in the structure's order. None is given as a value, since a gradient at Sc didn't settle.", "At Sc1, Vzz = −0.29 along c and η = 0, so ⁴⁵Sc has C_Q = 1.56 MHz and its highest NQR line at 0.335 MHz. A coarser mesh of k-points changes it by 16%.", "The gradient at Sc2 didn't settle, since its Vzz of about −0.16 changes by 0.05 on a coarser mesh of k-points.", "At Sc3, Vzz = +0.29 along c (towards a neighbouring Sc) and η = 0, so ⁴⁵Sc has C_Q = 1.53 MHz and its highest NQR line at 0.327 MHz. A coarser mesh of k-points changes it by 11%.", "Vzz at other sites: Ni +0.49, Pd1 +0.38, Pd2 −0.86.", "At another element's site that isn't called unsure, a coarser mesh of k-points may change the gradient by up to a quarter, or by 0.04 × 10²¹ V/m² where it is small."]}, "run_times": {"this_property": ["r²SCAN single point with electric field gradients, 2 runs (10 atoms): 12 s (1,176 k-points) and 31 s (2,352 k-points) on 16 vCPUs (AMD EPYC)."]}}